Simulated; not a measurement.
{"formula": "ScF3", "space_group": "P6/mmm", "property": "band gap under pressure", "method": {"name": "r²SCAN, from cells of slightly less and more volume with the shape and atoms relaxed, at 0 K", "program": "dft", "known_error": "In our tests of r²SCAN on nine mostly stiff crystals without moments, the gap's dE/d ln V was on average 1.0 eV from the measured one and its dE/dP 7 meV per GPa, though a soft crystal's error per GPa can be many times that."}, "notes": ["The remaining notes are on the crystal's structure and ground state.", "A real form can lie above another if it is made at high pressure or temperature. DFT can also misrank two forms, as r²SCAN puts rutile above anatase, and hcp Co above bcc.", "The gap of a halide in r²SCAN is typically 25 to 35% too narrow, by our tests."], "values": {"gap_slope_with_pressure_meV_per_GPa": 66.0, "gap_slope_with_log_volume_eV": -4.72, "least_direct_gap_slope_with_log_volume_eV": -5.31, "hydrostatic_bulk_modulus_GPa": 71.5}, "measured": ["Measured on ScF3 (Pm-3m): bulk modulus 60 GPa (powder, high-pressure diffraction in silicone oil).", "Measured on ScF3 (Pm-3m): bulk modulus 61 GPa (290 K, neutron powder diffraction)."], "structure": {"cell": {"a": 7.832, "c": 4.031}, "sites": [["Sc", "3f", 0.5, 0, 0], ["F", "3g", 0.5, 0, 0.5], ["F", "6l", 0.2141, 0.4282, 0]], "relaxed_in": "r²SCAN", "starting_structure": "a measured one from the Crystallography Open Database"}, "ground_state": {"method": "r²SCAN", "program": "dft", "energy_above_hull_meV_per_atom": 9, "band_gap_eV": 6.99, "magnetic_order": "none"}, "notes_on_the_results": {"notes": ["With 2% less and more volume (steps of 0.02 in ln V), and the shape and atoms relaxed, the pressure changes by +1.48 and −1.38 GPa, which is a bulk modulus of 71.5 GPa. Each 1% of volume changes a by 0.37% and c by 0.26%.", "The r²SCAN gap changes by +93 meV when squeezed and by −95 meV when stretched, so dE/d ln V is −4.72 eV and dE/dP is 66.0 meV per GPa.", "The least direct gap changes by +104 meV when squeezed and by −109 meV when stretched, so its dE/d ln V is −5.31 eV and its dE/dP is 74.3 meV per GPa.", "The remaining notes are on the crystal's structure and ground state.", "The crystal lies 9 meV per atom above another structure of this formula, a measured one (COD 4127282) in space group Pm-3m."]}, "run_times": {"this_property": ["r²SCAN relaxation in a fixed cell, 5 runs (12 atoms, 225 k-points): from 6 s (1 step) to 11 s (3 steps) on 16 vCPUs, summing to 39 s.", "r²SCAN single point with band energies, 3 runs (12 atoms, 54 k-points, bands at 33 k-points): 11 to 12 s each on 4 vCPUs (AMD EPYC), summing to 34 s.", "Together these used 13 vCPU-minutes."]}}